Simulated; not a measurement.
{"formula": "NaLi3Ti2O6", "space_group": "C2/m", "property": "Bader charges", "method": {"name": "r²SCAN, with Bader's analysis of the density", "program": "our DFT code", "known_error": "In our tests on over 100 crystals, our DFT code's and VASP's mean charges of an element differed by 0.01 e in the median, and by about 0.3 e at most, in perchlorates, where our DFT code's match a calculation with all the electrons."}, "notes": ["A Bader charge is not an oxidation state: in a salt it's usually smaller, and in an alloy it also counts how the atoms share the space.", "Our own script averages the atoms' charges, and gives any maximum of the density on a bond between two like atoms of a non-metal or metalloid to those atoms.", "The remaining notes are on the crystal's structure and ground state.", "In a wide-gap oxide of Ti, V, Nb, Ta, Mo or W, the gap in r²SCAN is typically 0 to 15% below the measured edge of absorption, by our tests."], "structure": {"cell": {"a": 5.096, "b": 8.9, "c": 5.327, "beta": 110.77}, "sites": [["Na", "2a", 0, 0, 0], ["Li", "2d", 0, 0.5, 0.5], ["Li", "4g", 0, 0.3367, 0], ["Ti", "4h", 0, 0.1677, 0.5], ["O", "4i", 0.2307, 0, 0.7133], ["O", "8j", 0.2405, 0.1845, 0.28]], "relaxed_in": "r²SCAN", "starting_structure": "a calculated one from the Open Quantum Materials Database"}, "values": {"mean_charges_e": {"Na": 0.86, "Li": 0.9, "Ti": 2.31, "O": -1.36}, "mean_basin_volumes_Å3": {"Na": 6.8, "Li": 3.1, "Ti": 6.7, "O": 13.9}}, "ground_state": {"method": "r²SCAN", "program": "our DFT code", "energy_above_hull_meV_per_atom": 19, "magnetic_order": "none"}, "run_times": {"this_property": ["Our DFT code, r²SCAN single point with Bader charges (12 atoms, 360 k-points): 29 s on 4 vCPUs (Intel Xeon)."]}}